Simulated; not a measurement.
{"formula": "Sc7Hf2", "space_group": "P-31m", "property": "Bader charges", "method": {"name": "r²SCAN, with Bader's analysis of the density", "program": "our DFT code", "known_error": "In our tests on over 100 crystals, our DFT code's and VASP's mean charges of an element differed by 0.01 e in the median, and by about 0.3 e at most, in perchlorates, where our DFT code's match a calculation with all the electrons."}, "notes": ["Sites are numbered by element in the order of the structure's list, and are given only where an element's atoms differ by 0.05 e or more.", "A Bader charge is not an oxidation state: in a salt it's usually smaller, and in an alloy it also counts how the atoms share the space.", "Our own script averages the atoms' charges, and gives any maximum of the density on a bond between two like atoms of a non-metal or metalloid to those atoms.", "Electrons between the atoms, as in an electride, count as an atom's unless the density has a maximum there.", "The values leave out spin–orbit coupling."], "caution": "The crystal's structure or ground state is in some doubt; see the notes after the results.", "structure": {"cell": {"a": 5.59, "c": 8.043}, "sites": [["Sc", "1a", 0, 0, 0], ["Sc", "6k", 0.3351, 0, 0.3228], ["Hf", "2c", "1/3", "2/3", 0]], "relaxed_in": "r²SCAN", "starting_structure": "a calculated one from the Alexandria database"}, "values": {"mean_charges_e": {"Sc": 0.61, "Hf": -1.83}, "charges_of_unlike_sites_e": {"Sc1": 1.05, "Sc2": 0.54}, "mean_basin_volumes_Å3": {"Sc": 19.5, "Hf": 38.1}, "electrons_outside_the_atoms_per_formula_unit": null}, "ground_state": {"method": "r²SCAN", "program": "our DFT code", "energy_above_hull_meV_per_atom": 89, "magnetic_order": "antiferromagnetic"}, "notes_on_the_results": {"notes": ["The density has maxima away from the nuclei, whose electrons belong to no atom.", "Some maxima of the density away from the nuclei are so faint that a small change of the density could remove them, so we give no value for the electrons outside the atoms. Summed over a formula unit's atoms, the charges equal the number of those electrons, so the mean charges share that doubt.", "The basins leave out 2% of the cell, where the density is under 0.001 electrons per bohr³ or belongs to no atom.", "The remaining notes are on the crystal's structure and ground state.", "DFT often gives a metal weak moments that the real one lacks, so this one's may not be real."]}, "run_times": {"this_property": ["Our DFT code, r²SCAN single point with Bader charges (9 atoms, 486 k-points, spin-polarised): 83 s on 16 vCPUs (Intel Xeon)."]}}